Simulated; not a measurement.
{"reaction": "TiCp2Et2 → TiCp2Et + Et", "what": "Loss of Et from bis(cyclopentadienyl)diethyltitanium as a radical, in the gas", "ligands": {"Cp": "cyclopentadienyl", "Et": "ethyl"}, "about": "Each species is calculated as one uncharged molecule in vacuum, in its lowest form found, whatever its form in a real solid, liquid or vapour. Molecules are chosen to fill series, and some have never been made.", "series": ["Loss of Et from MCp2Et2 as a radical, in the gas", "Loss of X from TiCp2X2 as a radical, in the gas", "Loss of Et from TiEtₙCp₄₋ₙ as a radical, in the gas"], "method": {"program": "The DFT code, in Gaussian basis sets, with all electrons and scalar relativity (X2C).", "structures": "Shapes, conformers and spins were searched with the learned potential OrbMol-v2. The lowest few of each spin were then relaxed in PBE0-D3(BJ), which also gave the harmonic vibrations. That used x2c-TZVPPall on C and H, and the energies' basis on other atoms.", "energies": "Single points on those structures, each with a search for lower electronic states, in x2c-TZVPPall (quadruple zeta from K on) with added diffuse functions, and with no counterpoise correction. Open shells are unrestricted, and so is a singlet where that lowers it. Each species has the spin that is lowest in ωB97M-V, which is the main method. ωB97M(2) is a double hybrid. Its second-order term can fail badly for a partly filled d shell, above all in the first row.", "CCSD(T)": "On restricted Hartree–Fock orbitals, in x2c-TZVPPall, plus MP2's change on going to x2c-QZVPPall with added diffuse functions. Hf to Hg instead have cc-pwCVTZ-PP and cc-pwCVQZ-PP, with core potentials. The valence is correlated, with any shells just under it, and the rest is frozen. It isn't extrapolated to a complete basis.", "thermal_terms": "An ideal gas at 1 bar, of rigid rotors with PBE0-D3(BJ)'s unscaled harmonic vibrations. The entropy of modes under about 100 cm⁻¹ is damped by Grimme's formula. Only one conformer counts, so entropies and free energies of floppy molecules are rough. All the methods share these terms, and the spin–orbit shift.", "charges_and_bond_orders": "Intrinsic charges and spin populations come from the DFT code's own form of intrinsic atomic orbitals, and bond orders are Wiberg–Mayer indices in similar orbitals.", "spin_orbit_coupling": "Only degenerate radicals' first-order lowering is counted, from their PBE0 orbitals, or for a free atom from the DFT code's built-in PBE atom."}, "check_against_measurements": "On 30 measured transition metals' bond enthalpies (nearly all to F, Cl or methyl, and none of them to Zr or Hf), ωB97M-V is off by a mean of 18 kJ/mol (4.8%), and passes the marks that were set beforehand. Its changes between like molecules are 23% off, and 47 of the 49 clear ones have the right sign. The other methods' mean errors are PBE0-D3(BJ) 3.7%, r²SCAN-D4 6.2%, ωB97M(2) 5.3%, CCSD(T) 3.8% on 25. CCSD(T)'s leaves out 1 case with a free Cu atom or opposed spins, withheld by a rule made after this check showed that such values can be far off.", "check_of_the_search": "Of 139 random reactions that were searched again, with 2.5 times the effort and other random starts, 0 of 263 species and 2 of 32 saddles came out over 4 kJ/mol lower. The largest fall in a barrier was 41 kJ/mol (13%). The reaction enthalpies moved by a mean of 0.1 kJ/mol (0.04%). That leaves out 1 whose repeat hadn't ended.", "doubts": ["Some of these results are doubtful; see the notes after them."], "products_less_reactants": {"enthalpy_at_298_K_kJ_per_mol": {"ωB97M-V": 148.5, "PBE0-D3(BJ)": 146.3, "r²SCAN-D4": 152.1, "ωB97M(2)": 176.6, "CCSD(T)": 179.4}, "agreement": "The 5 values agree on its sign. They span 33 kJ/mol, or 22% of ωB97M-V's.", "its_parts_kJ_per_mol": {"ωB97M-V electronic energy": 162.8, "spin–orbit shift": 0.0, "PBE0-D3(BJ) zero-point energy": -19.5, "heating to 298 K": 5.2}, "PBE0-D3(BJ)_entropy_at_298_K_J_per_mol_K": 221, "ωB97M-V_Gibbs_energy_at_1_bar_kJ_per_mol": {"298 K": 83, "500 K": 39, "700 K": -3}, "D3(BJ)_dispersion's_part_of_PBE0's_value_kJ_per_mol": 25.3}, "the_broken_bond_in_PBE0-D3(BJ)": {"ligand": "Et", "distances_Å": {"Ti–C": 2.168}, "bond_order": 0.78, "relaxed_force_constant_N_per_m": 141, "ligand's_intrinsic_charge_e": -0.33, "ligand's_Bader_charge_e": -0.46, "electronic_energy_to_part_the_unrelaxed_fragments_kJ_per_mol": 230, "their_relaxation_afterwards_kJ_per_mol": {"the rest": -32, "the ligand": -38}}, "ceilings_on_the_rate": {"method": "A rough ceiling, as no path was searched: the equilibrium constant, times the rate at which the two products would rejoin if every collision of hard spheres 5 Å across did so, and at most kT/h. A barrier to rejoining, a change of spin or the need to line up makes the real rate lower, perhaps by powers of ten. It's the forward rate alone, in the high-pressure limit, so a small molecule at a reactor's pressure can be far slower, and a surface far faster. The rates aren't checked against measurements, and an error of 10 kJ/mol changes one 8-fold at 300 °C. The methods share their entropies, whose error can be tenfold too, and isn't in the spread.", "200 °C": {"log10_of_the_rate_per_s": {"ωB97M-V": 4.9, "PBE0-D3(BJ)": 5.2, "r²SCAN-D4": 4.5, "ωB97M(2)": 1.8, "CCSD(T)": 1.5}, "spread_across_methods_in_powers_of_ten": 3.7, "in_ωB97M-V": {"set_by": "the products' parting", "ΔH_kJ_per_mol": 148, "log10_of_the_prefactor_of_exp(−ΔH/RT)_per_s": 21.3}}, "300 °C": {"log10_of_the_rate_per_s": {"ωB97M-V": 7.7, "PBE0-D3(BJ)": 7.9, "r²SCAN-D4": 7.3, "ωB97M(2)": 5.1, "CCSD(T)": 4.9}, "spread_across_methods_in_powers_of_ten": 3.0, "in_ωB97M-V": {"set_by": "the products' parting", "ΔH_kJ_per_mol": 147, "log10_of_the_prefactor_of_exp(−ΔH/RT)_per_s": 21.1}}, "400 °C": {"log10_of_the_rate_per_s": {"ωB97M-V": 9.6, "PBE0-D3(BJ)": 9.8, "r²SCAN-D4": 9.3, "ωB97M(2)": 7.4, "CCSD(T)": 7.2}, "spread_across_methods_in_powers_of_ten": 2.6, "in_ωB97M-V": {"set_by": "the products' parting", "ΔH_kJ_per_mol": 147, "log10_of_the_prefactor_of_exp(−ΔH/RT)_per_s": 21.0}}}, "species": [{"species": "TiCp2Et2", "name": "bis(cyclopentadienyl)diethyltitanium", "formula": "C14H20Ti", "spin": "singlet", "starts_relaxed": {"by the learned potential": 32, "by DFT, until clearly higher": 2}, "in_PBE0-D3(BJ)": {"bonds_to_the_centre": [{"ligand": "Cp", "count": 1, "binds": "by 5 of its 5 possible donor atoms", "distances_Å": {"Ti–C": [2.384, 2.385, 2.385, 2.385, 2.408]}, "sum_of_those_bonds'_orders": 1.19, "ligand's_intrinsic_charge_e": -0.28}, {"ligand": "Cp", "count": 1, "binds": "by 5 of its 5 possible donor atoms", "distances_Å": {"Ti–C": [2.364, 2.365, 2.403, 2.403, 2.422]}, "sum_of_those_bonds'_orders": 1.19, "ligand's_intrinsic_charge_e": -0.29}, {"ligand": "Et", "count": 2, "distances_Å": {"Ti–C": 2.168}, "bond_order": 0.78, "relaxed_force_constant_N_per_m": 141, "ligand's_intrinsic_charge_e": -0.33}], "angles_degrees": {"C–Ti–C": [92], "C–Ti–Cp": [106, 107], "Cp–Ti–Cp": [133]}, "centre's_charge_e": {"intrinsic": 1.24, "Bader": 1.8}, "dipole_moment_D": 1.28, "highest_filled_level_eV": -6.4, "orbital_gap_eV": 4.94, "zero_point_energy_kJ_per_mol": 788.2, "entropy_at_298_K_J_per_mol_K": 510, "strongest_harmonic_infrared_bands_[cm⁻¹,km/mol]": [[835, 319], [1049, 38], [3017, 152], [3073, 79], [3101, 110]], "atoms_Å": "Ti 0.000 0.000 0.000; C -1.108 -2.056 -0.484; C -0.084 -1.930 -1.438; C -0.351 -0.794 -2.220; C -1.572 -0.240 -1.778; C -2.038 -1.018 -0.707; H -1.166 -2.806 0.290; H 0.781 -2.567 -1.524; H 0.271 -0.407 -3.012; H -2.053 0.633 -2.184; H -2.941 -0.848 -0.145; C 2.297 -0.485 -0.280; C 1.827 -1.270 0.799; C 1.484 -0.399 1.848; C 1.735 0.916 1.421; C 2.240 0.864 0.111; H 2.639 -0.853 -1.234; H 1.746 -2.345 0.818; H 1.075 -0.686 2.803; H 1.521 1.813 1.980; H 2.512 1.712 -0.497; C -1.811 -0.829 2.559; C -1.316 0.317 1.693; H -0.991 -1.408 2.992; H -2.425 -1.535 1.994; H -2.425 -0.479 3.397; H -2.171 0.834 1.246; H -0.806 1.057 2.317; C 0.192 2.513 -2.040; C -0.281 2.040 -0.676; H 1.265 2.355 -2.186; H 0.008 3.582 -2.194; H -0.312 1.987 -2.854; H -1.366 2.174 -0.598; H 0.158 2.667 0.105"}}, {"species": "TiCp2Et", "name": "bis(cyclopentadienyl)(ethyl)titanium", "formula": "C12H15Ti", "spin": "doublet", "⟨S²⟩_in_ωB97M-V": 0.754, "starts_relaxed": {"by the learned potential": 32, "by DFT, until clearly higher": 2}, "in_PBE0-D3(BJ)": {"bonds_to_the_centre": [{"ligand": "Cp", "count": 1, "binds": "by 5 of its 5 possible donor atoms", "distances_Å": {"Ti–C": [2.339, 2.357, 2.359, 2.387, 2.387]}, "sum_of_those_bonds'_orders": 1.16, "ligand's_intrinsic_charge_e": -0.37}, {"ligand": "Cp", "count": 1, "binds": "by 5 of its 5 possible donor atoms", "distances_Å": {"Ti–C": [2.347, 2.348, 2.37, 2.373, 2.39]}, "sum_of_those_bonds'_orders": 1.16, "ligand's_intrinsic_charge_e": -0.37}, {"ligand": "Et", "count": 1, "distances_Å": {"Ti–C": 2.177}, "bond_order": 0.73, "relaxed_force_constant_N_per_m": 147, "ligand's_intrinsic_charge_e": -0.42}], "angles_degrees": {"C–Ti–Cp": [109, 111], "Cp–Ti–Cp": [140]}, "centre's_charge_e": {"intrinsic": 1.17, "Bader": 1.62}, "centre's_intrinsic_spin_population": 1.03, "dipole_moment_D": 1.31, "highest_filled_level_eV": -5.09, "orbital_gap_eV": 3.74, "zero_point_energy_kJ_per_mol": 612.9, "entropy_at_298_K_J_per_mol_K": 475, "strongest_harmonic_infrared_bands_[cm⁻¹,km/mol]": [[815, 270], [1043, 49], [3005, 69], [3056, 50], [3090, 76]], "atoms_Å": "Ti 0.000 0.000 0.000; C -1.984 0.659 -1.088; C -1.475 -0.481 -1.750; C -0.242 -0.130 -2.343; C 0.007 1.224 -2.049; C -1.067 1.710 -1.277; H -2.910 0.714 -0.535; H -1.943 -1.450 -1.794; H 0.398 -0.783 -2.916; H 0.882 1.784 -2.342; H -1.155 2.708 -0.874; C 0.490 1.535 1.742; C 0.670 0.248 2.281; C 1.721 -0.377 1.585; C 2.205 0.523 0.612; C 1.444 1.709 0.714; H -0.245 2.260 2.057; H 0.073 -0.202 3.059; H 2.070 -1.386 1.744; H 3.018 0.345 -0.075; H 1.562 2.592 0.107; C 0.236 -3.026 -0.315; C -0.563 -2.034 0.532; H 0.044 -4.069 -0.038; H 1.317 -2.874 -0.219; H 0.004 -2.937 -1.380; H -1.634 -2.201 0.382; H -0.370 -2.230 1.590"}}, {"species": "Et", "name": "ethyl radical", "formula": "C2H5", "smiles": "[CH2]C", "spin": "doublet", "⟨S²⟩_in_ωB97M-V": 0.753}], "notes_on_the_results": {"doubts": ["ωB97M-V's reaction energy is 31 kJ/mol below CCSD(T)'s 194 (both electronic), so the main value is unsure."]}, "run_times": ["search over shapes, conformers and spins, with the learned potential OrbMol-v2, 3 runs (7 to 35 atoms): 14 to 384 s each on 4 vCPUs (AMD EPYC, Intel Xeon).", "PBE0-D3(BJ) relaxations and vibrations, in the DFT code, 2 runs (28 to 35 atoms): 516 to 851 s each on 16 vCPUs (AMD EPYC).", "single points in four functionals, with PBE0's charges and bond orders, in the DFT code, 2 runs (28 to 35 atoms): 396 to 548 s each on 16 vCPUs (AMD EPYC, Intel Xeon).", "PBE0-D3(BJ) relaxations and vibrations, in the DFT code (7 atoms): 20 s on 4 vCPUs (AMD EPYC).", "single points in four functionals, with PBE0's charges and bond orders, in the DFT code (7 atoms): 19 s on 4 vCPUs (AMD EPYC).", "CCSD(T) in a triple-zeta basis, and MP2 in a quadruple-zeta one, in the DFT code, 2 runs (28 to 35 atoms): 136 to 293 s each on one H200.", "CCSD(T) in a triple-zeta basis, and MP2 in a quadruple-zeta one, in the DFT code (7 atoms): 9 s on 4 vCPUs (AMD EPYC).", "PBE0-D3(BJ) single points of the two unrelaxed fragments, in the DFT code (28 atoms): 65 s on 8 vCPUs (AMD EPYC)."]}